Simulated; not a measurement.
{"formula": "C12H16NiS8", "space_group": "P1", "property": "spin–orbit splittings at the band edges", "method": {"name": "r²SCAN with spin–orbit coupling", "program": "dft", "known_error": "In our tests on 11 semiconductors with no atom heavier than tellurium, r²SCAN's split-off energies were typically 5% under the measured ones (in Carrier and Wei, arXiv:cond-mat/0403409), while its gaps are usually too narrow, and its spin splittings have had only one test against measurement (Sakano et al., arXiv:1205.3005)."}, "notes": ["The bands, and so the gap, were made self-consistent with spin–orbit coupling, with no atom moved.", "Coordinates of k are in the reciprocal axes of the conventional cell."], "caution": "The crystal's structure or ground state is in some doubt; see the notes after the results.", "structure": {"cell": {"a": 6.851, "b": 7.604, "c": 9.095, "alpha": 71.08, "beta": 75.83, "gamma": 76.81}, "sites": [["Ni", "1a", 0.0018, 0.0001, 0.0004], ["C", "1a", 0.0709, 0.1765, 0.6413], ["C", "1a", 0.1709, 0.4519, 0.1654], ["C", "1a", 0.2159, 0.3892, 0.3325], ["C", "1a", 0.2626, 0.1571, 0.6765], ["C", "1a", 0.4196, 0.2602, 0.348], ["C", "1a", 0.4348, 0.5643, 0.7592], ["C", "1a", 0.5971, 0.3444, 0.2293], ["C", "1a", 0.6266, 0.6086, 0.6367], ["C", "1a", 0.7476, 0.8234, 0.3218], ["C", "1a", 0.7485, 0.718, 0.6848], ["C", "1a", 0.8123, 0.612, 0.844], ["C", "1a", 0.9283, 0.8337, 0.3607], ["H", "1a", 0.014, 0.5252, 0.1639], ["H", "1a", 0.1929, 0.3321, 0.1183], ["H", "1a", 0.2111, 0.512, 0.3717], ["H", "1a", 0.2705, 0.5514, 0.0881], ["H", "1a", 0.3488, 0.6902, 0.7923], ["H", "1a", 0.336, 0.5083, 0.7139], ["H", "1a", 0.4121, 0.124, 0.3349], ["H", "1a", 0.4775, 0.4565, 0.8642], ["H", "1a", 0.5842, 0.3498, 0.1108], ["H", "1a", 0.5985, 0.4862, 0.2334], ["H", "1a", 0.66, 0.8564, 0.6883], ["H", "1a", 0.7426, 0.2563, 0.2523], ["H", "1a", 0.6807, 0.6191, 0.9388], ["H", "1a", 0.722, 0.4784, 0.6182], ["H", "1a", 0.926, 0.6775, 0.8639], ["H", "1a", 0.8752, 0.4645, 0.8507], ["S", "1a", 0.0054, 0.2687, 0.4557], ["S", "1a", 0.1183, 0.9244, 0.212], ["S", "1a", 0.2918, 0.067, 0.8706], ["S", "1a", 0.4823, 0.2168, 0.5422], ["S", "1a", 0.5361, 0.7387, 0.4521], ["S", "1a", 0.7217, 0.9066, 0.127], ["S", "1a", 0.8758, 0.1002, 0.7918], ["S", "1a", 0.9882, 0.7589, 0.5479]], "relaxed_in": "r²SCAN+rVV10", "starting_structure": "a measured one from the Crystallography Open Database"}, "values": {"r²SCAN_gap_without_the_coupling_eV": 0.22, "r²SCAN_gap_with_the_coupling_eV": 0.22, "valence_top_at": "zone-boundary point k = (0.5, 0.5, 0)", "conduction_bottom_at": "zone-boundary point k = (0.5, 0.5, 0)", "valence_spin_splitting_meV": 0, "valence_spin_splitting_coefficient_α_eV_Å": "under 0.05", "conduction_spin_splitting_meV": 0, "conduction_spin_splitting_coefficient_α_eV_Å": "under 0.05"}, "ground_state": {"method": "r²SCAN+rVV10", "program": "dft", "energy_above_hull_meV_per_atom": 115, "magnetic_order": "none"}, "notes_on_the_results": {"notes": ["Without the coupling, neither edge is a threefold level that lies clear of the other bands, so no split-off energy is given.", "Spins at the valence edge: the band's two branches lie within 1 meV of each other. Near the zone-boundary point k = (0.5, 0.5, 0) they have no splitting that is linear in k, or one with a coefficient under 0.05 eV Å. The fit gives about 0.007, which is too small to be resolved here.", "Spins at the conduction edge: the band's two branches lie within 1 meV of each other. Near the zone-boundary point k = (0.5, 0.5, 0) they have no splitting that is linear in k, or one with a coefficient under 0.05 eV Å. The fit gives about 0.011, which is too small to be resolved here.", "The remaining notes are on the crystal's structure and ground state.", "Its volume ends 6% smaller than in the measured structure from which it began. The calculation leaves out thermal and zero-point expansion.", "In r²SCAN+rVV10, a gap as narrow as this crystal's is often half the real one, or less."]}, "run_times": {"this_property": ["r²SCAN single point, 2 runs (37 atoms): 10 s (24 k-points) and 21 s (100 k-points) on 16 vCPUs (AMD EPYC).", "r²SCAN single point with band energies, 2 runs (37 atoms, 60 k-points): 21 s (bands at 39 k-points) and 32 s (bands at 190 k-points) on 16 vCPUs (AMD EPYC).", "r²SCAN+SOC single point with band energies (37 atoms, 45 k-points, with a search for the band edges over many further k-points): 2.0 min on 16 vCPUs (AMD EPYC).", "Together these used 54 vCPU-minutes."]}}